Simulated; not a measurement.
{"formula": "Li4MnIrO6", "space_group": "C2", "property": "magnetic ground state among collinear orders", "method": {"name": "r²SCAN+U (U = 1.7 eV on Mn)", "program": "The DFT code, and the DFT code for spin–orbit coupling, in r²SCAN's locally collinear form", "known_error": "On oxides and halides with a U in our tests, it told rightly whether a magnet has a net moment or is an antiferromagnet in 158 of 184, missed measured ordered moments by 0.3 μB on average, and gave an order to 10 of 11 that really have none. Its competing phases and elements may have used any of our builds. Put on one zero, their energies agreed within 0.13 meV per atom in nine of ten, but about one magnetic run in fifty ended in another state."}, "notes": ["The moments are spins alone, and a site's is that within a sphere whose radius is about 0.4 of its atom's shortest bond. That holds only a third to three quarters of a 4d or 5d ion's spin.", "A label such as O1 counts that element's sites, in the structure's order.", "The values with spin–orbit coupling rest on a further run, with no atom moved and the spins started along c. All the others leave it out.", "The ground state's two gaps alone don't show whether spin–orbit coupling has inverted the bands.", "The magnetic orders were compared without spin–orbit coupling, which is strong on Ir, and can change which is lowest."], "caution": "Some of these results are doubtful; see the notes after them.", "values": {"magnetic_order": "antiferromagnetic", "kind_of_order_is_decided_in_this_method": true, "net_moment_μB_per_formula_unit": 0.0, "site_moments_μB": {"Mn": [2.72, -2.72], "Ir": [0.48, -0.48], "O1": [0.04, -0.04], "O2": [0.13, -0.13]}, "with_spin_orbit": {"sizes_of_spin_moments_μB": {"Mn": 2.7, "Ir": 0.18}}, "without_it_on_the_same_k_points": {"sizes_of_spin_moments_μB": {"Mn": 2.71, "Ir": 0.48}}, "list_of_orders": [{"order": "the ground state's order (spins opposed in all of the Ir–Mn pairs at 2.90 Å, none at 2.93 Å, none at 5.01 Å, all of the Mn–Mn pairs at 5.05 Å and none at 5.07 Å)", "energy_meV_per_magnetic_atom": -13.5}, {"order": "spins opposed in all of the Ir–Mn pairs at 2.90 Å, none at 2.93 Å, all at 5.01 Å, none of the Mn–Mn pairs at 5.05 Å and none at 5.07 Å", "energy_meV_per_magnetic_atom": -12.3}, {"order": "spins opposed in half of the Ir–Mn pairs at 2.90 Å, none at 2.93 Å, half at 5.01 Å, none of the Mn–Mn pairs at 5.05 Å and all at 5.07 Å", "energy_meV_per_magnetic_atom": -10.3}, {"order": "Ir opposed to Mn (spins opposed in all of the Ir–Mn pairs at 2.90 Å, all at 2.93 Å, all at 5.01 Å, none of the Mn–Mn pairs at 5.05 Å and none at 5.07 Å)", "energy_meV_per_magnetic_atom": -1.1}, {"order": "parallel spins", "energy_meV_per_magnetic_atom": 0}]}, "structure": {"cell": {"a": 5.086, "b": 8.679, "c": 5.051, "beta": 110.23}, "sites": [["Li", "2a", 0, 0, 0], ["Li", "2a", 0, 0.3205, 0], ["Li", "2a", 0, 0.6571, 0], ["Li", "2b", 0, 0.1531, 0.5], ["Mn", "2b", 0, 0.8256, 0.5], ["Ir", "2b", 0, 0.4876, 0.5], ["O", "4c", 0.2281, 0.663, 0.7294], ["O", "4c", 0.2371, 0.8317, 0.2735], ["O", "4c", 0.2388, 0.9785, 0.7326]], "relaxed_in": "r²SCAN+U (U = 1.7 eV on Mn)", "starting_structure": "a calculated one from the Open Quantum Materials Database"}, "ground_state": {"method": "r²SCAN+U", "program": "The DFT code, and the DFT code for spin–orbit coupling, in r²SCAN's locally collinear form", "energy_above_hull_meV_per_atom": 21}, "notes_on_the_results": {"notes": ["By their coarse meshes of k-points, the list's energies can be several meV off.", "Spins are opposed in all of the Ir–Mn pairs at 2.91 Å and in none at 2.93 Å.", "This is the lowest state found from 18 collinear starts. The list's distances and energies, per Mn or Ir atom, are from rougher runs with fewer k-points, on the structure relaxed from parallel spins. With the two compared states relaxed and with the full k-points, this state lies 14.5 meV per Mn or Ir atom below parallel spins. The list leaves out further states, from −8.8 up. In the list, the states at −1.1 and 0 are metals.", "The electrons with a U may settle in several states, and this is the lowest that a search found in this cell.", "The crystal has moments on Ir, which has no U, and in our tests on such compounds the gap in r²SCAN+U was typically a third of HSE06's.", "That build's U acts on slightly different orbitals, and its runs started from the ground state's moments, but not from its filling of the orbitals. The two runs' gaps are 0.51 eV with the coupling and 0.34 eV without it. The gap with the coupling is given as it stands, so its difference from the ground state's own gap includes the change of PAW data. With the coupling, single spins ended up to 24° from their starting order and axis, so its changes include that. The spins' common axis was held where it started, and another may be lower in energy.", "With spin–orbit coupling, Ir's spin density can point many ways within each atom, and r²SCAN has no unique form for that. The run with it takes the locally collinear form, which follows the spin's direction at each point. The gap and Ir's spin can depend strongly on that choice, and on the code. The projected form, which is the DFT code's default and takes only the spin along one axis, tends to give narrower gaps, and the multicollinear form wider ones. None is known to be the most accurate.", "The integral of the spin density's size, whatever its direction, is 4.28 μB per formula unit with the coupling and 4.42 without it."]}}